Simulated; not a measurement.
{"formula": "TlPbSnBr5", "space_group": "C2/c", "property": "orbital make-up of the electronic states", "method": {"name": "r²SCAN+rVV10, with Löwdin's projections of the states", "program": "our DFT code", "known_error": "In our tests on 61 crystals, our DFT code and VASP agreed within 0.05 eV on a centre and 1 point on a share nine times in ten, but another choice of orbitals often changes a share by 10 to 60% of itself, and typically moves a centre by 0.1 eV, or by 0.3 for an early metal's d and 0.7 for a metal's p."}, "notes": ["Our DFT code projects the states on free atoms' orbitals, made orthogonal by Löwdin's method, and our own script averages over energy, so counts and shares are approximate.", "A shell's centre is the mean energy of the middle 80% of its filled states, over all its element's atoms, and its marks are the means around their 10% and 90% points. Its count includes its share of the bonds, so a formally empty shell has one too.", "Energies are from the valence-band top, and states are counted down to −17 eV. A shell may have gaps between its marks, so its centre is a mean and needn't be a level. Weight in a distant band can pull a mark far out, and the centre too.", "The shares of the highest filled and the lowest empty state are means over any states that are degenerate with them. Those within 0.3 eV can differ, since a flatter band nearby can outweigh that state.", "The rest of the states lies in shells that aren't named, such as most elements' outer s, or in no orbital, as between the atoms.", "These states are calculated without spin–orbit coupling, which would split Br 4p, Pb 6p, Sn 5p and Tl 6p.", "The remaining notes are on the crystal's structure and ground state.", "Without spin–orbit coupling, the gap in r²SCAN+rVV10 of a halide of Tl or Pb is typically about 10% too narrow.", "With spin–orbit coupling a gap in r²SCAN+rVV10 is usually too narrow, so it needn't be nearer the real one than the gap without."], "structure": {"cell": {"a": 10.666, "b": 11.732, "c": 10.217, "beta": 112.62}, "sites": [["Tl", "4e", 0, 0.0839, 0.25], ["Pb", "4c", 0.25, 0.25, 0], ["Sn", "4e", 0, 0.5069, 0.25], ["Br", "4e", 0, 0.8116, 0.25], ["Br", "8f", 0.0137, 0.3398, 0.0691], ["Br", "8f", 0.2045, 0.0105, 0.0868]], "relaxed_in": "r²SCAN+rVV10", "starting_structure": "a calculated one from the Alexandria database"}, "values": {"filled_shells": {"Tl 6s": {"electrons_per_atom": 2.0, "centre_eV": -3.8, "lower_mark_eV": -4.7, "upper_mark_eV": -0.9}, "Tl 6p": {"electrons_per_atom": 0.8, "centre_eV": null, "lower_mark_eV": null, "upper_mark_eV": -1.3}, "Pb 6s": {"electrons_per_atom": 2.0, "centre_eV": -6.92, "lower_mark_eV": -8.3, "upper_mark_eV": -1.2}, "Pb 6p": {"electrons_per_atom": 1.4, "centre_eV": null, "lower_mark_eV": null, "upper_mark_eV": -1.9}, "Sn 5s": {"electrons_per_atom": 1.9, "centre_eV": -4.85, "lower_mark_eV": -7.5, "upper_mark_eV": -0.2}, "Sn 5p": {"electrons_per_atom": 1.5, "centre_eV": null, "lower_mark_eV": null, "upper_mark_eV": -1.2}, "Br 4p": {"electrons_per_atom": 5.4, "centre_eV": -2.03, "lower_mark_eV": -3.9, "upper_mark_eV": -0.8}}, "shares_within_0.3_eV_of_the_valence_band_top_percent": {"Br 4p": 68, "Sn 5s": 21, "Sn 5p": 4, "Tl 6s": 2, "Pb 6s": 2, "Tl 6p": 2, "the rest": 1}, "shares_within_0.3_eV_of_the_conduction_band_bottom_percent": {"Pb 6p": 57, "Sn 5p": 15, "Br 4p": 10, "Tl 6p": 5, "Sn 5s": 1, "the rest": 12}, "shares_of_the_highest_filled_state_percent": {"Br 4p": 70, "Sn 5s": 21, "Sn 5p": 4, "Tl 6s": 3, "Pb 6s": 1, "Tl 6p": 1, "the rest": 1}, "shares_of_the_lowest_empty_state_percent": {"Pb 6p": 40, "Sn 5p": 29, "Br 4p": 10, "Tl 6p": 6, "Sn 5s": 1, "the rest": 15}}, "ground_state": {"method": "r²SCAN+rVV10", "program": "our DFT code", "energy_above_hull_meV_per_atom": 86, "magnetic_order": "none"}, "notes_on_the_results": {"notes": ["Part of Tl 6p lies far down, among the s bands, which pull its lower mark down to −14.4 eV, and can pull its centre too, which comes out at −4.26 eV, so neither is given as a value.", "Part of Pb 6p lies far down, among the s bands, which pull its lower mark down to −14.3 eV, and can pull its centre too, which comes out at −4.15 eV, so neither is given as a value.", "Part of Sn 5p lies far down, among the s bands, which pull its lower mark down to −13.9 eV, and can pull its centre too, which comes out at −3.91 eV, so neither is given as a value."]}, "run_times": {"this_property": ["Our DFT code, r²SCAN+rVV10 single point with density of states (16 atoms, 48 k-points, 384-point k-mesh for the density of states): 99 s on 16 vCPUs (Intel Xeon)."]}}